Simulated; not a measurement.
{"formula": "Ag3Sb4S8", "space_group": "C2/m", "property": "relaxed structure and formation energy", "method": {"name": "r²SCAN", "program": "dft", "known_error": "On compounds other than oxides and halides in our tests, it missed measured formation enthalpies by 0.06 eV per atom and volumes by 1.6% on average. Its competing phases and elements may have used any of our builds. Put on one zero, their energies agreed within 0.13 meV per atom in nine of ten, but about one magnetic run in fifty ended in another state."}, "notes": ["A learned potential took the relaxation's first steps, and DFT finished it. No distortion of lower symmetry was looked for, except any that an order of spins or orbitals brings, so the crystal may be unstable against one.", "The values with spin–orbit coupling rest on a further run, with no atom moved. All the others leave it out.", "The hull is built from a list of measured and predicted phases of these elements, in the same method. Most of those were relaxed by a learned potential and then loosely by DFT, which in a few left the potential's cell as it was.", "In our tests the cohesive energies of 22 transition metals missed by 0.4 eV per atom on average, and a compound carries its elements' errors in proportion.", "The states at the Fermi level are averaged over about 0.1 eV.", "A label such as Ag1 counts that element's sites, in the structure's order.", "The formation energy is relative to fcc Ag, rhombohedral Sb and orthorhombic S₈.", "Our list of phases has no other structure of this formula, so none was compared."], "values": {"formation_energy_eV_per_atom": -0.155, "energy_above_hull_meV_per_atom": 107, "cohesive_energy_eV_per_atom": 2.98, "band_gap_eV": 0.0, "states_at_fermi_level_per_eV_per_atom": 0.42, "unenhanced_sommerfeld_coefficient_mJ_per_K2_per_mol_of_atoms": 0.99, "density_g_per_cm3": 5.37, "volume_Å3_per_atom": 21.98, "magnetic_order": "none", "formation_energy_with_spin_orbit_eV_per_atom": -0.147, "band_gap_with_spin_orbit_eV": 0.0, "states_at_fermi_level_with_spin_orbit_per_eV_per_atom": 0.43, "dimensions_of_bonding": 3, "is_polar": false, "nearest_neighbours_Å": {"Ag–S": 2.67, "Sb–S": 2.69}, "neighbours": {"Ag1 and Ag2": "6 S at 2.67 to 2.80 Å [AgS₆ octahedron]", "Sb1, Sb2 and Sb3": "6 S at 2.69 to 2.78 Å [SbS₆ octahedron]", "S1": "3 Ag (2 at 2.69 and 1 at 2.76 Å) and 3 Sb (1 at 2.74 and 2 at 2.78 Å)", "S2": "3 Sb (2 at 2.69 and 1 at 2.72 Å) and 2 Ag at 2.78 Å", "S3": "3 Ag (1 at 2.67 and 2 at 2.76 Å) and 2 Sb at 2.71 Å", "S4": "4 Sb (1 at 2.75, 2 at 2.76 and 1 at 2.77 Å) and 1 Ag at 2.80 Å"}, "shortest_distances_of_other_pairs_Å": {"Ag–Ag": 3.85, "Ag–Sb": 3.85, "Sb–Sb": 3.85}, "lowest_mixture_of_other_formulas": [{"formula": "AgSbS2", "space_group": "C2/c", "share_of_atoms": 0.8, "formation_energy_eV_per_atom": -0.264, "structure_is_from": "the Materials Project"}, {"formula": "Sb2S3", "space_group": "Pnma", "share_of_atoms": 0.167, "formation_energy_eV_per_atom": -0.304, "structure_is_from": "the Materials Project"}, {"formula": "S", "share_of_atoms": 0.033}], "energy_above_that_mixture_meV_per_atom": 107}, "structure": {"cell": {"a": 10.76, "b": 11.019, "c": 7.72, "beta": 133.91}, "sites": [["Ag", "2a", 0, 0, 0], ["Ag", "4e", 0.25, 0.25, 0], ["Sb", "2b", 0, 0.5, 0], ["Sb", "2c", 0, 0, 0.5], ["Sb", "4f", 0.25, 0.25, 0.5], ["S", "4g", 0, 0.2509, 0], ["S", "4h", 0, 0.2466, 0.5], ["S", "4i", 0.242, 0, 0.988], ["S", "4i", 0.2571, 0, 0.5029]], "relaxed_in": "r²SCAN", "before_relaxation": {"source": "a calculated one from the Alexandria database", "space_group": "C2/m", "cell": {"a": 10.824, "b": 11.082, "c": 7.772, "beta": 133.95}, "sites": [["Ag", "2a", 0, 0, 0], ["Ag", "4e", 0.25, 0.25, 0], ["Sb", "2b", 0, 0.5, 0], ["Sb", "2c", 0, 0, 0.5], ["Sb", "4f", 0.25, 0.25, 0.5], ["S", "4g", 0, 0.251, 0], ["S", "4h", 0, 0.2459, 0.5], ["S", "4i", 0.2411, 0, 0.9868], ["S", "4i", 0.2564, 0, 0.5027]]}}, "notes_on_the_results": {"notes": ["Through its 6 S, Ag1 shares edges with 4 Ag and 6 Sb, and corners with 6 Sb. Through its 6 S, Ag2 shares edges with 2 Ag and 8 Sb, and corners with 6 Ag (Ag–S–Ag 177 to 180°). Through its 6 S, Sb1 shares edges with 4 Ag and 6 Sb, and corners with 6 Ag. Through its 6 S, Sb2 shares edges with 6 Ag and 6 Sb. Through its 6 S, Sb3 shares edges with 6 Ag and 4 Sb, and corners with 6 Sb (Sb–S–Sb 177 to 180°).", "No lower state came from starting with parallel spins."]}, "run_times": {"relaxation_and_ground_state": ["The learned potential PET-MAD, first guess at the structure, which DFT may not use (15 atoms): 11 s on 4 vCPUs (AMD EPYC).", "r²SCAN single point (15 atoms, 3×3×3 k-mesh, spin-polarised): 16 s on 4 vCPUs (Intel Xeon).", "r²SCAN single point, 4 runs (15 atoms): from 8 s (5×5×5 k-mesh, light settings) to 25 s (5×5×5 k-mesh, spin-polarised, light settings) on 16 vCPUs (Intel Xeon), summing to 66 s.", "r²SCAN relaxation, 2 runs (15 atoms): 23 s (5×5×5 k-mesh, 6 steps) and 28 s (300 k-points, 4 steps) on 16 vCPUs (Intel Xeon).", "r²SCAN single point with band energies (15 atoms, 5×5×5 k-mesh, bands at 173 k-points): 50 s on 16 vCPUs (Intel Xeon).", "r²SCAN single point with density of states (15 atoms, 60 k-points, 480-point k-mesh for the density of states): 31 s on 16 vCPUs (Intel Xeon).", "r²SCAN+SOC single point with density of states (15 atoms, 60 k-points, 480-point k-mesh for the density of states): 70 s on 16 vCPUs (Intel Xeon).", "Together these used 73 vCPU-minutes."]}}